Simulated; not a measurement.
{"formula": "Co5NiPt6", "space_group": "Immm", "property": "magnetic ground state among collinear orders", "method": {"name": "r²SCAN", "program": "dft", "known_error": "On metals of V to Ni other than oxides and halides in our tests, it told rightly whether a magnet has a net moment or is an antiferromagnet in 82 of 96, made strong magnets' net moments 14% too large on average, and gave moments to 13 of 22 that have no magnetic order. Its competing phases and elements may have used any of our builds. Put on one zero, their energies agreed within 0.13 meV per atom in nine of ten, but about one magnetic run in fifty ended in another state."}, "notes": ["The moments are spins alone, and a site's is that within a sphere whose radius is about 0.4 of its atom's shortest bond.", "A label such as Co1 counts that element's sites, in the structure's order.", "The values with spin–orbit coupling rest on a further run, with no atom moved and the spins started along c. All the others leave it out.", "Moments that are too large can reverse the polarisation's sign, as they do in iron.", "r²SCAN puts the magnetic metals Cr, Fe and Co too low in energy beside many of their compounds, so one that has been made can seem unstable, most of all where that element is among its competing phases.", "In our tests r²SCAN made most magnetic metals' net moments too large, a few by over half. A weak moment can be several times too large, and even a large one may not be real."], "caution": "Some of these results are doubtful; see the notes after them.", "values": {"magnetic_order": "ferromagnetic", "kind_of_order_is_decided_in_this_method": true, "net_moment_μB_per_formula_unit": 13.61, "magnetisation_T": 0.99, "site_moments_μB": {"Co1": 2.17, "Co2": 2.22, "Co3": 2.23, "Ni": 0.98, "Pt1": 0.39, "Pt2": 0.38}, "spin_polarisation_at_fermi_level_percent": -59, "with_spin_orbit": {"sizes_of_spin_moments_μB": {"Co": 2.21, "Ni": 0.98, "Pt": 0.39}, "net_spin_moment_μB_per_formula_unit": 13.64}, "without_it_on_the_same_k_points": {"sizes_of_spin_moments_μB": {"Co": 2.22, "Ni": 1.0, "Pt": 0.39}, "net_spin_moment_μB_per_formula_unit": 13.69}, "list_of_orders": [{"order": "parallel spins", "energy_meV_per_magnetic_atom": 0}, {"order": "spins opposed in none of the Co2–Co3 pairs at 2.67 Å, none of the Co1–Co3 pairs at 2.68 Å and half of the Co1–Ni pairs at 3.71 Å", "energy_meV_per_magnetic_atom": 23}, {"order": "spins opposed in none of the Co2–Co3 pairs at 2.67 Å, none of the Co1–Co3 pairs at 2.68 Å and all of the Co1–Ni pairs at 3.71 Å", "energy_meV_per_magnetic_atom": 29}, {"order": "spins opposed in all of the Co2–Co3 pairs at 2.67 Å, none of the Co1–Co3 pairs at 2.68 Å and none of the Co1–Ni pairs at 3.71 Å (0.7 μB on Ni)", "energy_meV_per_magnetic_atom": 80}]}, "structure": {"cell": {"a": 3.824, "b": 7.408, "c": 11.318}, "sites": [["Co", "2a", 0, 0, 0], ["Co", "4i", 0, 0, 0.3309], ["Co", "4j", 0.5, 0, 0.1663], ["Ni", "2d", 0.5, 0, 0.5], ["Pt", "4h", 0, 0.2484, 0.5], ["Pt", "8l", 0, 0.2507, 0.1667]], "relaxed_in": "r²SCAN", "starting_structure": "a calculated one from the Alexandria database"}, "ground_state": {"method": "r²SCAN", "program": "dft", "energy_above_hull_meV_per_atom": 3}, "notes_on_the_results": {"notes": ["By their coarse meshes of k-points, the list's energies can be several meV off.", "The polarisation is averaged over about 0.1 eV, and is negative since it favours the minority spin.", "This is the lowest state found from 31 collinear starts. The list's distances and energies, per Co or Ni atom, are from rougher runs with fewer k-points, on the structure relaxed from parallel spins. With the two compared states relaxed and with the full k-points, the best other state (spins opposed in none of the Co2–Co3 pairs at 2.67 Å, none of Co1–Co3 at 2.68 Å and all of Co1–Ni at 3.71 Å) lies 23 meV per Co or Ni atom higher. The list leaves out further states, from +53 up."]}}